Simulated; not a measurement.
{"formula": "Lu7Te", "space_group": "Cmcm", "property": "optical response and colour of a metal", "method": {"name": "r²SCAN", "program": "dft", "known_error": "In our tests on 21 metals, its reflectance near 633 nm missed the measured one by 4 percentage points in the median, but by 19 to 28 in copper, TiN and AuAl₂, and in an earlier test by 38 in VN."}, "notes": ["The spectrum is that of independent particles, without local fields or spin–orbit coupling. The free electrons' damping isn't calculated, but taken as 0.1 eV. The transitions between bands are smeared by 0.1 eV, and their lifetimes, which would smooth peaks and dips, are left out.", "A reflectance is a flat surface's at normal incidence, and the colour is that of its mirror reflection in daylight. They and ε are means over polarisations. The film is free-standing and has that mean ε, and the sunlight is AM1.5G. The sphere is far smaller than the wavelength, and a value for a range is a mean over photon energy.", "The lowest plasmon is taken as the first energy at which ε₁ rises through zero with an ε₂ under 2, or under 5 if that zero is sharp. The strongest peak of energy loss can lie far higher. Over 8 eV ε₁ often grazes zero, so the plasmon can be many eV wide, and another zero could have counted. Its energy hasn't been tested against measurement."], "structure": {"cell": {"a": 3.74, "b": 12.182, "c": 19.732}, "sites": [["Lu", "4c", 0, 0.0631, 0.25], ["Lu", "8f", 0, 0.1435, 0.012], ["Lu", "8f", 0, 0.2537, 0.6445], ["Lu", "8f", 0, 0.482, 0.1082], ["Te", "4c", 0, 0.352, 0.25]], "relaxed_in": "r²SCAN", "starting_structure": "a measured one from the Crystallography Open Database"}, "values": {"unscreened_plasma_energy_of_free_electrons_eV": 2.03, "least_unscreened_plasma_energy_over_polarisations_eV": 1.23, "polarisation_of_plasmon_and_onset": "along a", "lowest_plasmon_eV": 14.06, "interband_onset_eV": null, "reflectance_percent": {"450 nm": 49, "550 nm": 48, "633 nm": 52, "650 nm": 52}, "permittivity_at_633_nm": {"ε1": 0.37, "ε2": 18}, "interband_ε2": {"0.5 eV": 51, "0.75 eV": 28, "1 eV": 19, "1.25 eV": 20, "1.5 eV": 21, "2 eV": 17, "3 eV": 12, "5 eV": 5.4}, "colour_CIELAB": {"L*": 75, "a*": 2, "b*": 0, "C*": 2}, "sunlight_absorbed_by_an_opaque_piece_percent": 48, "daylight_through_a_10_nm_film_percent": 28, "width_of_hyperbolic_range_eV": 0.0, "absorption_of_a_small_sphere_in_water_um2_per_um3": {"400 to 700 nm": 18, "700 to 1350 nm": 5.7}, "mean_interband_ε2_from_800_to_2500_nm": 25}, "ground_state": {"method": "r²SCAN", "program": "dft", "energy_above_hull_meV_per_atom": 14, "magnetic_order": "none"}, "notes_on_the_results": {"notes": ["The free electrons' plasma energy is 2.03 eV (3.1 along a, 1.2 along b and 1.2 along c). The plasmon is given for light polarised along a, where the crystal conducts best. That polarisation's ε₁ first rises through zero at 0.92 eV, but with an ε₂ of 17 that is too damped to count as a plasmon. The lowest zero that is sharp, or has little loss, is the plasmon at 14.06 eV.", "For light polarised along a, the ε₂ of the transitions between bands is already over 1 at 0.3 eV, the lowest energy that is looked at, so no onset is given. A clear window, in which it stays under 1 just above the plasmon, is looked for only where the plasmon lies under 5 eV.", "At 633 nm, by axis, ε is 0.82 + 18i along a, 0.79 + 21i along b and −0.49 + 15i along c. Depending on the polarisation, it reflects 51% along a, 54% along b and 50% along c, a contrast of 4 points.", "The absorption of a small sphere of it in water has no strong, clear peak between 0.5 and 5 eV, but rises to 62 μm² per μm³ by 5 eV. The sphere's plasmon needs ε₁ near −3.5 and a small ε₂.", "From 4.09 eV to 6.11 eV, ε₁ is negative for one polarisation and positive for another, and that is the widest of several such stretches. But to count as hyperbolic it has to be larger in size than ε₂ in both, and no such range is 0.05 eV wide. Within that stretch it comes nearest at 4.76 eV, where ε is 1.9 + 4.3i along a, −2.3 + 5.3i along b and 0.46 + 6.0i along c."]}, "run_times": {"this_property": ["r²SCAN single point with independent-particle optics (16 atoms, 160 k-points, 388 bands, k·p interpolation between the k-points): 3.4 min on 16 vCPUs (AMD EPYC)."]}}